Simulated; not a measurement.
{"formula": "La4FeSb2Se10", "space_group": "Pbcm", "property": "band gap", "method": {"name": "HSE06, without phonons or spin–orbit coupling, but for the values that name the coupling", "program": "dft", "known_error": "In our tests on 44 magnetic insulators of 3d metals, HSE06 missed the measured gap, mostly an edge of absorption, by 0.7 eV on average, and was usually too wide."}, "notes": ["HSE06 can open a false gap in a magnetic chalcogenide, pnictide or intermetallic compound of V, Cr, Fe, Co or Ni that is really a metal, or make a real gap far too wide: in one of our tests three times the measured one.", "That is with the moments along c, and is only an estimate, since a magnet's band edges may be other states in the two methods.", "The remaining notes are on the crystal's structure and ground state.", "r²SCAN+rVV10 can choose the wrong magnetic order, or give one to a crystal that really has none."], "caution": "The crystal's structure or ground state is in some doubt; see the notes after the results.", "structure": {"cell": {"a": 15.621, "b": 7.931, "c": 13.853}, "sites": [["La", "4c", 0.1245, 0.25, 0], ["La", "4c", 0.6253, 0.25, 0], ["La", "4d", 0.1891, 0.6245, 0.25], ["La", "4d", 0.4348, 0.3699, 0.25], ["Fe", "4c", 0.3777, 0.25, 0], ["Sb", "4d", 0.0343, 0.9519, 0.25], ["Sb", "4d", 0.2841, 0.048, 0.25], ["Se", "4d", 0.1258, 0.2404, 0.25], ["Se", "4d", 0.3745, 0.7575, 0.25], ["Se", "8e", 0.045, 0.5806, 0.1016], ["Se", "8e", 0.2065, 0.5874, 0.602], ["Se", "8e", 0.2895, 0.077, 0.6023], ["Se", "8e", 0.4642, 0.0814, 0.1055]], "relaxed_in": "r²SCAN+rVV10", "starting_structure": "a measured one from the Crystallography Open Database"}, "values": {"band_gap_eV": 1.74, "gap_type": "direct", "valence_top_at": "Γ", "conduction_bottom_at": "Γ", "least_direct_gap_eV": 1.74, "band_gap_with_spin_orbit_eV": 1.74}, "ground_state": {"method": "r²SCAN+rVV10", "program": "dft", "energy_above_hull_meV_per_atom": 5, "band_gap_eV": 0.34, "band_gap_with_spin_orbit_eV": 0.34, "magnetic_order": "antiferromagnetic"}, "notes_on_the_results": {"notes": ["Spin–orbit coupling doesn't change the gap in r²SCAN+rVV10 on this structure, and so is taken not to change HSE06's.", "The coupling changes the ground state's gap by at most a third, and on average narrows its direct gaps by under a third of the least one, so the bands are taken not to be inverted by it.", "The remaining notes are on the crystal's structure and ground state.", "The ground state's band edges weren't searched for again with spin–orbit coupling, so its gap with that may be too wide."]}, "run_times": {"this_property": ["HSE06 single point with band energies (68 atoms, 4 k-points, bands at 1 k-point, spin-polarised): 14 min on 32 vCPUs (Intel Xeon)."]}}